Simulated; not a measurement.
{"formula": "TiV3N4", "space_group": "Pm-3m", "property": "vacancy", "of": {"defect": "N vacancy", "site": ["N", "1b", 0.5, 0.5, 0.5], "charge": 0}, "method": {"name": "r²SCAN supercell, relaxed in a fixed cell", "program": "dft", "known_error": "In 25 pure metals the vacancy's energy was 0.3 eV from the measured one on average and up to 1.1 eV off; no alloy or metallic compound was checked, and of magnetic compounds only two oxides, whose O vacancies were 0.3 and 0.9 eV too high."}, "notes": ["It is in an antiferromagnetic supercell of 96 atoms that repeats every 10.2 Å.", "In the compound the chemical potential of N is at most its element's, and wherever it is lower, the vacancy costs less by as much.", "An element's sites are numbered in the order in which the structure lists them.", "The remaining notes are on the crystal's structure and ground state.", "r²SCAN can give a metal moments that are too large, or that the real one lacks, and can choose the wrong order."], "caution": "The crystal's structure or ground state is in some doubt; see the notes after the results.", "structure": {"cell": {"a": 4.18}, "sites": [["Ti", "1a", 0, 0, 0], ["V", "3c", 0, 0.5, 0.5], ["N", "1b", 0.5, 0.5, 0.5], ["N", "3d", 0.5, 0, 0]], "relaxed_in": "r²SCAN", "starting_structure": "an ordered model of a disordered alloy, made by putting other elements into a structure from the Materials Project or the Crystallography Open Database and relaxing it with the learned potential PET-OMat"}, "values": {"formation_energy_with_its_atom_put_in_its_element_eV": 2.0, "the_same_with_no_atom_moved_eV": 2.05, "element_as": "N₂ molecules", "change_of_net_moment_muB": 0.0}, "ground_state": {"method": "r²SCAN", "program": "dft", "energy_above_hull_meV_per_atom": 70, "magnetic_order": "antiferromagnetic"}, "notes_on_the_results": {"notes": ["Of the sites that DFT relaxed, the cheapest is N1.", "Relaxing moves the nearest atoms: 6 V by 0.04 Å outwards on average.", "The vacancy is set against the supercell relaxed without it, which lies 0.19 eV under the undistorted crystal. A learned potential (PET-OMat) finds the crystal itself ready to distort, as DFT does, so DFT started from the undistorted crystal. Other minima weren't looked for, and one may be lower. Also relaxed: N2, 0.25 eV higher (its largest move is V's 0.11 Å). That comparison is only on the relaxation's coarser k-points.", "The remaining notes are on the crystal's structure and ground state.", "In its magnetic order, a distortion strains the crystal by up to 0.5%, which is averaged out in the structure that is given."]}, "run_times": {"this_property": ["The learned potential PET-OMat, relaxations of a supercell with a vacancy (95 atoms, 2 defect positions): 53 s on 16 vCPUs (AMD EPYC).", "r²SCAN relaxation in a fixed cell, 3 runs (3×3×3 k-mesh, spin-polarised): from 7.3 min (96 atoms, 6 steps) to 17 min (95 atoms, 16 steps) on 16 vCPUs (AMD EPYC), summing to 40 min.", "r²SCAN single point, 2 runs (spin-polarised): 57 s (16 atoms, 1,080 k-points) and 3.8 min (95 atoms, 3×3×3 k-mesh) on 16 vCPUs (AMD EPYC).", "r²SCAN single point (16 atoms, 162 k-points, spin-polarised): 20 s on 4 vCPUs (AMD EPYC).", "r²SCAN single point, 2 runs (180 k-points, spin-polarised): 10 min (96 atoms) and 11 min (95 atoms) on 32 vCPUs (AMD EPYC).", "Together these used 24 vCPU-hours.", "Its runs, timed or not, include those on the perfect crystal, but not any shared ones behind its element's energy."]}}